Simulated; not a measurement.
{"formula": "Ca12AgZn6", "space_group": "Im-3", "property": "electric field gradients and quadrupole couplings", "method": {"name": "r²SCAN", "program": "dft", "known_error": "These runs use the DFT code's usual PAW data, as the ground state did."}, "notes": ["The gradients are for atoms at rest. Vzz is the tensor's principal value of largest size. A coupling is the size of eQVzz/h, for the isotope's tabulated quadrupole moment Q (Stone, IAEA, INDC(NDS)-0833, 2021).", "The gradients are those of the magnetic state, whose order, uneven filling of the orbitals or slight distortion can give a site a gradient or an asymmetry that the structure's symmetry forbids. Where it makes a site's atoms differ, the largest is given. An NQR line leaves out the hyperfine field of that order, which would split it."], "caution": "Some of these results are doubtful; see the notes after them.", "values": {"sites": {"Ca": {"Vzz_1e21_V_per_m2": 1.38, "asymmetry": 0.77, "isotope": "43Ca", "quadrupole_coupling_size_MHz": 1.36, "highest_NQR_line_MHz": 0.274}, "Ag": {"Vzz_1e21_V_per_m2": 0.0}, "Zn": {"Vzz_1e21_V_per_m2": 3.15, "asymmetry": 0.9, "Vzz_axis": "along ⟨100⟩", "isotope": "67Zn", "quadrupole_coupling_size_MHz": 9.28, "highest_NQR_line_MHz": 2.5}}}, "structure": {"cell": {"a": 10.481}, "sites": [["Ca", "24g", 0, 0.1843, 0.2937], ["Ag", "2a", 0, 0, 0], ["Zn", "12e", 0.1195, 0, 0.5]], "relaxed_in": "r²SCAN", "starting_structure": "a calculated one from the Alexandria database"}, "ground_state": {"method": "r²SCAN", "program": "dft", "energy_above_hull_meV_per_atom": 51, "magnetic_order": "ferrimagnetic"}, "notes_on_the_results": {"notes": ["At Ca, a coarser mesh of k-points may change the gradient by up to a quarter, or by 0.04 × 10²¹ V/m² where it is small.", "Where the asymmetry is near 1, Vzz's sign and axis say little.", "The remaining notes are on the crystal's structure and ground state.", "DFT often gives a metal weak moments that the real one lacks, so this one's may not be real."]}, "run_times": {"this_property": ["r²SCAN single point with electric field gradients (19 atoms, 7×7×7 k-mesh, spin-polarised): 5.0 min on 4 vCPUs (Intel Xeon).", "r²SCAN single point with electric field gradients on a coarser k-mesh as a check (19 atoms, 6×6×6 k-mesh, spin-polarised): 8.4 min on 4 vCPUs (Intel Xeon).", "Together these used 53 vCPU-minutes."]}}